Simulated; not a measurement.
{"step": "H in the O vacancy + H on a nearby anion → the vacancy + H₂, in a cell of charge +2", "site": "a vacancy of O", "place": "5.4 Å into the amorphous HfO₂ from interface 1, amorphous In₂O₃ under amorphous HfO₂", "stack": "amorphous HfO₂ on amorphous In₂O₃", "series": ["the reactions of one O vacancy (at O219, a vacancy of O) in a stack of amorphous HfO₂ on amorphous In₂O₃, by the reagent", "the step H in the O vacancy + H on a nearby anion → the vacancy + H₂, in a cell of charge +2, at the O vacancy of amorphous HfO₂ in a stack of amorphous HfO₂ on amorphous In₂O₃, by its depth at interface 1, amorphous In₂O₃ under amorphous HfO₂"], "model": "The clean cell has 250 atoms and is 11.0 × 11.0 Å in the plane. It repeats 14 Å of amorphous In₂O₃ and 12 Å of amorphous HfO₂, with no vacuum. The periodic stack has 14 Å of amorphous In₂O₃ and 12 Å of amorphous HfO₂, with two abrupt interfaces and no hydrogen. Both glasses were melted and quenched together, with walls to keep their cations from mixing, on the learned potential NEP89, and then annealed on the learned potential PET-MAD, while a restraint kept the layers from polarising along the normal. This one was chosen from 8 that r²SCAN relaxed, by their energies, gaps, built-in fields and odd coordinations. r²SCAN aged it by keeping whichever of 420 local disturbances lowered it without ordering the glass further, and relaxed its atoms and its period at a fixed area. It is one model of many possible local structures.", "method": "Plane-wave PAW DFT in our DFT code, with waves that fade out about a cutoff of 510 eV and end at 561, the one k-point (¼, ¼, ¼) and 0.01 eV of Gaussian smearing. A model of springs sketched routes for this step, with its possible partners and the sides from which they meet. A learned potential followed those, and proposed 4 routes. The meta-GGA r²SCAN took a single point at each one's top, and relaxed the ends of each, with all atoms free in a fixed lattice. It ran a climbing-image nudged elastic band of five inner images on 1 of them. The screened hybrid HSE06 then relaxed that route's ends and band again. The values in the double range-separated hybrid HISS are single points on HSE06's structures. A charge's periodic images are removed by this study's own solution of Komsa and Pasquarello's model for layered dielectrics. A band edge is the bulk's in the same functional, lined up by the potential in its layer. Every functional's start, top and end were solved with a search for lower electronic states. This is one step at one site of one model, and another mechanism can be lower. The energies have no vibrations, tunnelling or temperature.", "known_errors": "Against 10 measured activation energies of H₂'s reaction with dangling bonds and of the H's loss, with zero-point terms, HSE06 was 0.35 eV off on average (16% of their size). That missed our marks, but beat predicting no change between like cases. The others' mean misses were: HISS 0.36 eV (17%), r²SCAN 0.39 eV (18%). At the Si and Ge of a channel, its barriers counted from H₂ in the gas were on average 0.33 eV too low (21%), and its energies to free an H atom 0.48 eV too high (18%). Some of the measured barriers count from H₂ dissolved in the oxide, which could move that first error by 0.1 eV (6%) either way. Those are all in Si, SiGe, SiC or SiO₂, and no other material's, passivant's or step's energy was checked. In 162 cases drawn at random, a wider search from another seed found a top over 0.1 eV lower in r²SCAN for 11, by up to 1.05 eV (65% of its barrier). In 124 cases, VASP's r²SCAN barrier on the same structures differed by 0.01 eV on average (0.9%).", "notes": ["In HSE06 the program warned that an end may lie above its minimum, which would make the barrier from it too low.", "In HSE06 and r²SCAN an atom over 5 Å away moves by over 0.4 Å between the ends, so the energies may include a change in the stack itself.", "In HSE06 the path passes a well of at least 0.23 eV, so it is more than one step, and only one of its tops was climbed.", "The two paths differ in whether In38–O126 changes, so some of the functionals' spread may come from that."], "conventions": "The reaction energy is the end's less the start's. Each is this route's own local minimum, with the reactants or the products side by side, and their lowest form can lie well under it. Atoms keep their numbers in the clean stack, but for added ones and the site's own H, which follow those, and z runs across the layers. Each near atom is given in one periodic image, so a bond may cross the cell's edge. An IAO charge is an atom's charge in our DFT code's intrinsic atomic orbitals. This thin cell's gap is wider than the bulk's, so it can hold a carrier on atoms that it would leave in a thick layer.", "bonds_in_HSE06": {"broken": ["In10–O176", "In36–O209", "In38–O126", "Hf135–O178", "Hf155–H251", "Hf164–H251", "O172–H252"], "formed": ["In6–O100", "In40–O176", "Hf152–O175", "Hf155–H252", "Hf164–O178", "H251–H252"]}, "barrier_eV": {"HSE06": 1.11, "HISS": 1.33, "r²SCAN": 1.09}, "reverse_barrier_eV": {"HSE06": 0.34, "HISS": 0.33, "r²SCAN": 0.55}, "reaction_energy_eV": {"HSE06": 0.77, "HISS": 1.0, "r²SCAN": 0.54}, "agreement_of_the_functionals": {"spread_of_the_barrier": "0.24 eV, or 22% of HSE06's barrier", "all_give_the_reaction_energy_one_sign": true}, "paths": {"HSE06": {"distance_along_it_angstrom": [0.0, 1.37, 2.9, 3.91, 5.28, 6.32, 7.24], "uncorrected_energy_eV": [0.0, 0.49, 0.26, 0.8, 1.08, 0.75, 0.75], "lengths_angstrom": {"In6–O100": [2.83, 2.86, 2.41, 2.32, 2.33, 2.36, 2.4], "In10–O176": [2.29, 2.91, 3.22, 3.28, 3.29, 3.26, 3.24], "In36–O209": [2.41, 2.59, 2.77, 2.85, 2.85, 2.85, 2.81], "In38–O126": [2.49, 2.68, 2.8, 2.96, 2.98, 2.99, 2.82], "In40–O176": [3.04, 2.41, 2.23, 2.2, 2.22, 2.23, 2.24], "Hf135–O178": [2.09, 2.42, 3.33, 3.37, 3.37, 3.34, 3.32], "Hf152–O175": [3.46, 3.21, 2.32, 2.28, 2.29, 2.3, 2.31], "Hf155–H251": [2.1, 2.04, 1.96, 1.95, 2.09, 2.38, 2.52], "Hf155–H252": [4.11, 4.05, 4.08, 3.56, 2.54, 2.44, 2.48], "Hf164–O178": [3.47, 2.58, 2.07, 2.08, 2.05, 2.03, 2.04], "Hf164–H251": [2.05, 2.35, 2.62, 2.58, 2.65, 2.64, 2.77], "O172–H252": [0.97, 0.97, 0.97, 1.69, 2.72, 2.68, 2.72], "O214–H252": [1.79, 1.84, 1.85, 1.0, 1.28, 2.16, 2.42], "H251–H252": [2.56, 2.51, 2.63, 2.31, 0.97, 0.76, 0.76]}}, "r²SCAN": {"distance_along_it_angstrom": [0.0, 0.92, 1.86, 2.91, 3.98, 4.91, 6.06], "uncorrected_energy_eV": [0.0, 0.54, 0.73, 1.07, 0.75, 0.69, 0.52], "lengths_angstrom": {"In6–O100": [2.72, 2.6, 2.43, 2.39, 2.35, 2.37, 2.4], "In10–O176": [2.29, 2.31, 2.48, 2.99, 3.23, 3.22, 3.19], "In36–O209": [2.4, 2.45, 2.57, 2.65, 2.79, 2.79, 2.75], "In40–O176": [3.01, 3.02, 2.85, 2.37, 2.23, 2.25, 2.26], "Hf135–O178": [2.1, 2.09, 2.14, 2.62, 3.37, 3.34, 3.32], "Hf152–O175": [3.43, 3.36, 2.81, 2.42, 2.28, 2.29, 2.3], "Hf155–H251": [2.1, 2.09, 2.13, 2.12, 1.98, 2.23, 2.52], "Hf155–H252": [4.13, 3.57, 3.21, 3.1, 2.95, 2.45, 2.47], "Hf164–O178": [3.46, 3.52, 3.4, 2.65, 2.08, 2.04, 2.04], "Hf164–H251": [2.05, 2.04, 2.04, 2.21, 2.61, 2.62, 2.78], "O172–H252": [0.98, 1.73, 2.19, 2.26, 2.4, 2.71, 2.74], "O214–H252": [1.8, 1.0, 0.98, 0.98, 0.99, 1.76, 2.42], "H251–H252": [2.56, 2.27, 2.0, 1.85, 1.76, 0.78, 0.76]}}}, "hydrogen's_vibrations_in_r²SCAN": {"moving_atoms_with_all_others_held": ["H251", "H252"], "harmonic_modes_per_cm": {"start": [743, 852, 895, 1035, 1323, 3322], "top": [484, 782, 794, 943, 1051, 3360], "end": [191, 363, 468, 602, 827, 4150]}, "note": "The top's unstable mode needs atoms that are held here, so it isn't among these, and the top's zero-point term keeps a mode too many.", "zero_point_energy_to_add_eV": {"barrier": {"H": -0.047, "D": -0.033}, "reverse_barrier": {"H": 0.05, "D": 0.036}, "reaction_energy": {"H": -0.097, "D": -0.069}}}, "rates": {"about": "Estimates as (kT/h) exp(−barrier/kT), with any zero-point term above, and with no entropy or tunnelling. They are for atoms that already lie as at that end, so the supply of a reactant isn't in them. A barrier under 0.15 eV has none, nor has a path with no top between its ends, or an end that is held or that lies over a dip. The isotope ratio is from the harmonic partition functions of the modes above. An error of 0.1 eV is a factor of 18 at 125 °C, and of 6 at 400 °C.", "forward at 125 °C": {"log10_per_second": {"HSE06": -0.5, "HISS": -3.3, "r²SCAN": -0.3}, "spread_in_decades": 3.0, "rate_over_that_with_D_for_every_moving_H": 1.3}, "forward at 400 °C": {"log10_per_second": {"HSE06": 5.2, "HISS": 3.5, "r²SCAN": 5.3}, "spread_in_decades": 1.8, "rate_over_that_with_D_for_every_moving_H": 1.1}, "reverse at 125 °C": {"log10_per_second": {"HSE06": 8.0, "HISS": 8.1, "r²SCAN": 5.3}, "spread_in_decades": 2.8, "rate_over_that_with_D_for_every_moving_H": 0.9}, "reverse at 400 °C": {"log10_per_second": {"HSE06": 10.2, "HISS": 10.3, "r²SCAN": 8.7}, "spread_in_decades": 1.6, "rate_over_that_with_D_for_every_moving_H": 1.1}}, "electrons_in_HSE06": {"gap of amorphous In₂O₃, eV": 2.04, "start": {"iao_charges": {"H251": -0.35, "H252": 0.36, "Hf164": 1.54, "Hf155": 1.55, "O214": -0.8}, "localised orbitals over the valence edge of amorphous In₂O₃": [{"eV": 5.14, "spin": "both", "filling": 0.0, "largest_shares": {"Hf155": 0.13, "Hf164": 0.12, "H251": 0.05, "Hf161": 0.03}}]}, "top": {"iao_charges": {"H251": -0.25, "H252": 0.24, "Hf164": 1.56, "Hf155": 1.54, "O214": -0.77}, "localised orbitals over the valence edge of amorphous In₂O₃": [{"eV": 4.92, "spin": "both", "filling": 0.0, "largest_shares": {"Hf155": 0.16, "Hf157": 0.1, "H251": 0.06, "Hf135": 0.03}}]}, "end": {"iao_charges": {"H251": 0.04, "H252": 0.03, "Hf164": 1.55, "Hf155": 1.55, "O214": -0.77}, "localised orbitals over the valence edge of amorphous In₂O₃": [{"eV": 4.92, "spin": "both", "filling": 0.0, "largest_shares": {"Hf155": 0.23, "H251": 0.06, "Hf157": 0.05, "H252": 0.04}}]}}, "ends_in_HSE06": {"start": [{"atom": "H251", "bonds_angstrom": {"Hf164": 2.051, "Hf155": 2.097}, "bond_angles_degrees": [140.8]}, {"atom": "H252", "bonds_angstrom": {"O172": 0.975}}, {"atom": "Hf164", "bonds_angstrom": {"O95": 1.99, "O236": 1.994, "H251": 2.051, "O59": 2.113, "O119": 2.173, "O172": 2.177}}, {"atom": "Hf155", "bonds_angstrom": {"H251": 2.097, "O93": 2.122, "O210": 2.123, "O208": 2.128, "O124": 2.131, "O235": 2.157, "O249": 2.237}}, {"atom": "O214", "bonds_angstrom": {"Hf162": 2.013, "Hf148": 2.089, "Hf160": 2.296}, "bond_angles_degrees": [92.2, 104.5, 124.5]}], "end": [{"atom": "H251", "bonds_angstrom": {"H252": 0.758}}, {"atom": "H252", "bonds_angstrom": {"H251": 0.758, "Hf155": 2.477}, "bond_angles_degrees": [84.6]}, {"atom": "Hf164", "bonds_angstrom": {"O236": 2.015, "O178": 2.037, "O172": 2.048, "O95": 2.168, "O59": 2.204, "O119": 2.32}}, {"atom": "Hf155", "bonds_angstrom": {"O208": 2.025, "O93": 2.107, "O210": 2.107, "O124": 2.118, "O235": 2.123, "O249": 2.21, "H252": 2.477}}, {"atom": "O214", "bonds_angstrom": {"Hf162": 1.966, "Hf148": 2.089, "Hf160": 2.285}, "bond_angles_degrees": [94.2, 103.3, 132.1]}]}, "near_atoms_in_HSE06_angstrom": {"start": {"H252": [1.51, 0.29, 0.72], "H251": [0.05, 0.9, -1.29], "O214": [0.29, -0.99, 0.96], "O210": [-0.85, -1.71, -1.32], "Hf162": [1.08, -2.23, -0.42], "Hf155": [-1.87, 0.12, -1.61], "O236": [-0.3, 2.35, 1.08], "O172": [2.18, 0.98, 0.55], "O249": [-2.77, -0.84, 0.19], "Hf164": [0.99, 2.51, -0.43], "Hf160": [-1.72, -1.34, 2.01], "O124": [-2.59, 1.66, -0.32], "Hf148": [1.36, -1.39, 2.7], "O193": [3.04, -1.31, -0.85], "O81": [-0.54, -0.55, 3.45], "O95": [-0.12, 3.32, -1.87], "O227": [1.5, 0.66, 3.08], "O235": [-1.22, -0.57, -3.55], "O59": [2.74, 2.05, -1.52], "O198": [-1.89, -3.27, 0.95], "O105": [2.33, -3.01, 1.22], "O199": [-0.07, -2.94, 2.81], "O103": [3.33, -0.92, 2.07], "Hf161": [4.07, 0.6, -0.75], "O93": [-2.43, 1.75, -2.85], "Hf133": [-2.83, -2.77, -0.83], "O208": [-3.42, -1.21, -2.21], "Hf168": [3.41, 1.05, 2.53], "Hf149": [-0.91, 2.85, -3.72], "O178": [1.15, 5.15, 1.8], "O243": [0.21, 1.52, -4.68], "Hf135": [-0.6, -4.71, 1.85], "O119": [1.78, 4.5, -0.8], "O175": [3.01, 3.07, 2.59], "In40": [0.47, -3.51, 4.93], "In6": [-4.66, -1.1, 4.31], "O126": [-1.46, -1.78, -6.74], "O176": [-2.08, -4.9, 5.82], "O100": [-4.57, 1.43, 5.58], "Hf152": [4.63, 2.36, 5.56], "In36": [-2.35, -2.85, 6.66], "O209": [-2.1, -0.95, 8.1], "In38": [-0.05, -3.44, -7.93], "In10": [-4.28, 5.49, 5.92]}, "top, those over 0.1 Å from the start": {"H252": [0.0, 0.0, 0.0], "H251": [-0.11, 0.59, -0.76], "O214": [0.19, -0.93, 0.86], "O210": [-0.93, -1.78, -1.3], "O236": [-0.39, 2.22, 1.19], "O172": [2.33, 1.18, 0.73], "O249": [-2.86, -0.79, 0.18], "Hf164": [1.2, 2.75, 0.05], "Hf160": [-1.91, -1.24, 2.05], "O124": [-2.71, 1.71, -0.38], "Hf148": [1.29, -1.33, 2.66], "O193": [2.94, -1.26, -0.83], "O81": [-0.57, -0.49, 3.34], "O95": [-0.05, 3.23, -1.65], "O227": [1.61, 0.63, 3.27], "O59": [2.64, 2.17, -1.46], "O198": [-2.12, -3.19, 1.0], "O199": [-0.18, -2.88, 2.77], "O103": [3.27, -1.01, 2.11], "Hf161": [3.93, 0.73, -0.72], "Hf168": [3.54, 0.93, 2.48], "Hf149": [-0.78, 2.85, -3.61], "O178": [1.68, 4.14, 1.48], "Hf135": [-0.81, -4.61, 1.76], "O119": [1.82, 4.76, -1.0], "O175": [3.46, 2.89, 3.27], "In40": [0.33, -3.51, 4.88], "In6": [-4.83, -0.74, 4.55], "O126": [-1.6, -1.62, -6.63], "O176": [-1.54, -4.58, 5.4], "O100": [-4.67, 1.42, 5.42], "Hf152": [4.44, 2.43, 5.29], "In36": [-2.38, -2.92, 6.45], "O209": [-2.0, -0.68, 8.19], "In38": [0.09, -3.63, -8.04], "In10": [-4.61, 5.29, 5.69]}, "end, those over 0.1 Å from the start": {"H252": [0.25, 0.48, -0.88], "H251": [0.36, 0.73, -1.59], "O214": [0.14, -1.09, 0.96], "O210": [-0.97, -1.7, -1.31], "Hf155": [-2.07, 0.07, -1.64], "O236": [-0.37, 2.19, 1.11], "O172": [2.34, 1.2, 0.71], "O249": [-2.9, -0.83, 0.2], "Hf164": [1.23, 2.79, 0.04], "Hf160": [-1.87, -1.26, 2.05], "O193": [2.95, -1.26, -0.82], "O95": [-0.05, 3.23, -1.65], "O227": [1.58, 0.62, 3.24], "O59": [2.68, 2.18, -1.5], "O198": [-2.1, -3.22, 1.01], "O199": [-0.17, -2.94, 2.86], "O103": [3.26, -1.02, 2.11], "Hf161": [3.94, 0.73, -0.7], "O208": [-3.55, -1.2, -2.2], "Hf168": [3.51, 0.92, 2.48], "Hf149": [-0.83, 2.86, -3.59], "O178": [1.67, 4.16, 1.48], "Hf135": [-0.79, -4.63, 1.78], "O119": [1.83, 4.77, -1.0], "O175": [3.46, 2.88, 3.26], "In40": [0.33, -3.55, 4.9], "In6": [-4.78, -0.79, 4.51], "O126": [-1.59, -1.67, -6.65], "O176": [-1.55, -4.63, 5.46], "O100": [-4.63, 1.42, 5.44], "Hf152": [4.46, 2.41, 5.29], "In36": [-2.37, -2.93, 6.48], "O209": [-2.0, -0.73, 8.18], "In38": [0.0, -3.58, -7.99], "In10": [-4.59, 5.29, 5.72]}}, "run_times": ["r²SCAN relaxation in our DFT code (250 atoms): 114 s on 16 vCPUs (AMD EPYC).", "r²SCAN single point with a search for lower states in our DFT code, 4 runs (250 to 251 atoms): 163 to 305 s each on 32 vCPUs (AMD EPYC, Intel Xeon).", "sketches of the reaction's routes from a model of springs: 6 s on 2 vCPUs (AMD EPYC).", "searches for saddles and their ends with a learned potential, and not DFT (251 atoms): 64 s on one shared H100.", "r²SCAN single point in our DFT code, 4 runs (251 atoms): 59 to 215 s each on 16 vCPUs (AMD EPYC, Intel Xeon).", "r²SCAN relaxation of a reaction's end in our DFT code, 8 runs (251 atoms): 272 to 460 s each on 16 vCPUs (AMD EPYC, Intel Xeon).", "r²SCAN elastic band in our DFT code (251 atoms): 872 s on 32 vCPUs (AMD EPYC).", "HSE06 relaxation in our DFT code (250 atoms): 29 s on one H200.", "HSE06 single point with a search for lower states in our DFT code, 4 runs (250 to 251 atoms): 55 to 58 s each on one H200.", "HSE06 relaxation of a reaction's end in our DFT code, 2 runs (251 atoms): 19 to 26 s each on one H200.", "HSE06 elastic band in our DFT code (251 atoms): 216 s on one H200.", "HISS single point with a search for lower states in our DFT code, 4 runs (250 to 251 atoms): 75 to 108 s each on one H200.", "r²SCAN displacements of hydrogen in our DFT code, 3 runs (251 atoms): 446 to 742 s each on 16 vCPUs (AMD EPYC, Intel Xeon)."]}